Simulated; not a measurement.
{"formula": "Pb2O3", "space_group": "Pnma", "property": "large polarons", "method": {"name": "r²SCAN, by Fröhlich's model and Feynman's solution of it, from the band masses, the Born charges and the vibrations at Γ", "program": "dft", "known_error": "In our tests on six simple semiconductors and halides, the electrons' coupling lay within 20% of the value that follows from measurements in five (listed by Devreese, arXiv:cond-mat/0004497) and was half of it in CuCl (whose measured phonon we took from memory), and holes, edges of d or f bands and compounds of Pb, Bi or Po weren't tested."}, "notes": ["The values leave out spin–orbit coupling."], "caution": "Some of these results are doubtful; see the notes after them.", "structure": {"cell": {"a": 6.019, "b": 8.48, "c": 5.877}, "sites": [["Pb", "4a", 0, 0, 0], ["Pb", "4c", 0.0369, 0.25, 0.4972], ["O", "4c", 0.4715, 0.25, 0.5945], ["O", "8d", 0.1974, 0.5427, 0.6909]], "relaxed_in": "r²SCAN", "starting_structure": "a calculated one from the Open Quantum Materials Database"}, "values": {"electron_frohlich_coupling": null, "electron_polaron_binding_meV": null, "electron_polaron_mass_m_e": null, "hole_frohlich_coupling": null, "hole_polaron_binding_meV": null, "hole_polaron_mass_m_e": null, "mean_longitudinal_polar_phonon_meV": null}, "ground_state": {"method": "r²SCAN", "program": "dft", "energy_above_hull_meV_per_atom": 59, "magnetic_order": "none"}, "notes_on_the_results": {"notes": ["A vibration at Γ is imaginary, at 53i cm⁻¹, so the crystal would distort. That vibration's kinetic energy is 66% O and 34% Pb. The model can't be solved with that vibration. ε∞, which doesn't depend on the vibrations, is 8.31.", "The remaining notes are on the crystal's structure and ground state.", "Another structure of this formula, one from the Materials Project in space group P2_1/c, lies 50 meV per atom below the crystal.", "At its size, the gap in r²SCAN is typically 20 to 40% too narrow, by our tests, and can be under half the real one."]}, "run_times": {"this_property": ["r²SCAN DFPT Γ-point phonons, permittivity and Born charges with their ground state (20 atoms, 144 k-points, further k-points of its own for the field's response): 2.5 min on 16 vCPUs (Intel Xeon).", "r²SCAN single point with band energies, 2 runs (20 atoms, 90 k-points): 24 s (bands at 56 k-points) and 25 s (bands at 197 k-points) on 16 vCPUs (Intel Xeon).", "r²SCAN single point with band energies, 4 runs (20 atoms, 90 k-points): from 15 s (bands at 1 k-point) to 17 s (bands at 11 k-points) on 4 vCPUs (Intel Xeon), summing to 63 s.", "Together these used 57 vCPU-minutes."]}}